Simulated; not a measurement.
{"formula": "KCu2SnF8", "space_group": "P-1", "property": "orbital make-up of the electronic states", "method": {"name": "r²SCAN+U (U = 3 eV on Cu), with Löwdin's projections of the states", "program": "our DFT code", "known_error": "In our tests on eleven compounds of Cr to Ni, VASP's U, which acts on other orbitals than our DFT code's, gave the d states 1 to 9 points more of the valence edge, in one made the lowest empty state another band's, and moved the d states' centre up by up to 0.4 eV and the anion's p down by up to 0.6 in the five where those were compared, while another choice of orbitals often changes a share by 10 to 60% of itself."}, "notes": ["Our DFT code projects the states on free atoms' orbitals, made orthogonal by Löwdin's method, and our own script averages over energy, so counts and shares are approximate.", "A shell's centre is the mean energy of the middle 80% of its filled states, over all its element's atoms, and its marks are the means around their 10% and 90% points. Its count includes its share of the bonds, so a formally empty shell has one too.", "What a shell has below the lowest energy that is counted, as in the 2s bands of N, O and F, is left out, so its count can be short.", "Energies are from the Fermi level, and states are counted down to −12 eV, or −17 for K 3p and Sn 5s. A shell may have gaps between its marks, so its centre is a mean and needn't be a level. Weight in a distant band can pull a mark far out, and the centre too.", "The U lowers the filled states of the shell that it acts on and raises the empty ones, so these figures depend on its size.", "Densities of states are of both spins, and are converged to about 5%, except beside narrow peaks and in dips. Those at the Fermi level are averaged over about 0.1 eV, so beside a steep edge they take in its tail.", "The empty d shell of K isn't projected on, though those of Ca, Sr and Ba are. So the other atoms' figures take in part of that weight, and can read up to about a fifth higher than they would beside one of those three.", "The rest of the states lies in shells that aren't named, such as most elements' outer s, or in no orbital, as between the atoms. Most metals' empty p shells aren't projected on, so their neighbours' counts and shares take in part of that weight.", "These states are calculated without spin–orbit coupling, which would split Sn 5p.", "The remaining notes are on the crystal's structure and ground state.", "r²SCAN+U can choose the wrong magnetic order, or give one to a crystal that really has none."], "caution": "The crystal's structure or ground state is in some doubt; see the notes after the results.", "structure": {"cell": {"a": 4.815, "b": 5.248, "c": 7.49, "alpha": 75.74, "beta": 79.74, "gamma": 81.11}, "sites": [["K", "1a", 0, 0, 0], ["Cu", "2i", 0.4383, 0.4731, 0.2135], ["Sn", "1b", 0, 0, 0.5], ["F", "2i", 0.1485, 0.7543, 0.7163], ["F", "2i", 0.2167, 0.7883, 0.3242], ["F", "2i", 0.3057, 0.2312, 0.4548], ["F", "2i", 0.426, 0.2771, 1.0125]], "relaxed_in": "r²SCAN+U (U = 3 eV on Cu)", "starting_structure": "a calculated one from the Alexandria database"}, "values": {"filled_shells": {"K 3p": {"electrons_per_atom": 6.0, "centre_eV": -13.16, "lower_mark_eV": -13.3, "upper_mark_eV": -13.0}, "Cu 3d": {"electrons_per_atom": 9.5, "centre_eV": -3.0, "lower_mark_eV": -5.6, "upper_mark_eV": -2.0}, "Sn 5s": {"electrons_per_atom": 0.5, "centre_eV": -10.0, "lower_mark_eV": -10.1, "upper_mark_eV": -7.9}, "Sn 5p": {"electrons_per_atom": 0.6, "centre_eV": -7.6, "lower_mark_eV": -8.2, "upper_mark_eV": -5.7}, "F 2p": {"electrons_per_atom": 5.7, "centre_eV": -5.81, "lower_mark_eV": -7.8, "upper_mark_eV": -4.0}}, "states_at_the_fermi_level_per_eV_per_atom": 0.38, "mean_states_per_eV_per_atom_in_ranges_from_the_fermi_level": {"−1.5 to 0 eV": 0.055, "−0.3 to 0 eV": 0.27, "0 to 0.3 eV": 0.28, "0 to 1.5 eV": 0.063}, "shares_at_the_fermi_level_percent": {"Cu 3d": 81, "F 2p": 15, "Sn 5s": 1, "the rest": 4}, "states_at_the_fermi_level_per_eV_per_atom_of_its_element": {"Cu 3d": 1.83, "Sn 5s": 0.038, "Sn 5p": 0.012, "F 2p": 0.082}}, "ground_state": {"method": "r²SCAN+U", "program": "our DFT code", "energy_above_hull_meV_per_atom": 98, "magnetic_order": "ferromagnetic", "kind_of_order_is_decided_in_this_method": false}, "notes_on_the_results": {"notes": ["Within 1.5 eV of the Fermi level the density of states, per eV and atom and averaged over about 0.1 eV, is highest (0.43) at −0.05 eV. It stays above half of that from −0.18 to +0.23 eV. Unaveraged, it is under 0.002, as in a gap or a very light band, from about −2.07 to −0.22 eV.", "The remaining notes are on the crystal's structure and ground state.", "The lowest calculated mixture of competing phases rests on the fitted energy of Cu, with which that metal's compounds are usually off by 0.1 eV for each of its atoms, and seldom by over 0.3. Alloys and other metal-rich compounds of Cu are left out in r²SCAN+U, and one of them might lower the mixture.", "The magnetic order is undecided, since the lowest states are too close to rank with confidence.", "The electrons with a U may settle in several states, and this is the lowest that a search found in this cell.", "The ground state's Fermi level lies about 0.2 eV above a gap of about 1.9 eV, with 1 electron between them for every 12 atoms, and about 0.2 eV below a gap of about 0.8 eV, with 1 hole between them for every 12 atoms.", "The crystal comes out as a metal with its U, which suits insulators: a U favours moments, and an order of charges or orbitals that would open a gap can be missed."]}, "run_times": {"this_property": ["Our DFT code, r²SCAN+U single point with density of states (12 atoms, 280 k-points, 1,638-point k-mesh for the density of states, spin-polarised): 2.9 min on 16 vCPUs (Intel Xeon)."]}}